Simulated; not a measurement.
{"formula": "BaSrNi4Ge2", "space_group": "P-6m2", "property": "Bader charges", "method": {"name": "r²SCAN, with Bader's analysis of the density", "program": "our DFT code", "known_error": "In our tests on over 100 crystals, our DFT code's and VASP's mean charges of an element differed by 0.01 e in the median, and by about 0.3 e at most, in perchlorates, where our DFT code's match a calculation with all the electrons."}, "notes": ["A Bader charge is not an oxidation state: in a salt it's usually smaller, and in an alloy it also counts how the atoms share the space.", "Our own script averages the atoms' charges, and gives any maximum of the density on a bond between two like atoms of a non-metal or metalloid to those atoms.", "Electrons between the atoms, as in an electride, count as an atom's unless the density has a maximum there."], "values": {"mean_charges_e": {"Ba": 1.17, "Sr": 1.35, "Ni": -0.41, "Ge": -0.45}, "mean_basin_volumes_Å3": {"Ba": 28.2, "Sr": 20.3, "Ni": 16.6, "Ge": 21.6}}, "structure": {"cell": {"a": 4.112, "c": 10.798}, "sites": [["Ba", "1a", 0, 0, 0], ["Sr", "1d", "1/3", "2/3", 0.5], ["Ni", "2g", 0, 0, 0.2881], ["Ni", "2h", "1/3", "2/3", 0.2267], ["Ge", "2i", "2/3", "1/3", 0.2587]], "relaxed_in": "r²SCAN", "starting_structure": "a calculated one from the Open Quantum Materials Database"}, "ground_state": {"method": "r²SCAN", "program": "our DFT code", "energy_above_hull_meV_per_atom": 21, "magnetic_order": "none"}, "run_times": {"this_property": ["Our DFT code, r²SCAN single point with Bader charges (8 atoms, 720 k-points): 27 s on 4 vCPUs (AMD EPYC)."]}}